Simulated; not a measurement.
{"formula": "Ba2Ti3S8", "space_group": "C2/m", "property": "Bader charges", "method": {"name": "r²SCAN+rVV10, with Bader's analysis of the density", "program": "our DFT code", "known_error": "In our tests on over 100 crystals, our DFT code's and VASP's mean charges of an element differed by 0.01 e in the median, and by about 0.3 e at most, in perchlorates, where our DFT code's match a calculation with all the electrons."}, "notes": ["Sites are numbered by element in the order of the structure's list, and are given only where an element's atoms differ by 0.05 e or more.", "A Bader charge is not an oxidation state: in a salt it's usually smaller, and in an alloy it also counts how the atoms share the space.", "Our own script averages the atoms' charges, and gives any maximum of the density on a bond between two like atoms of a non-metal or metalloid to those atoms."], "caution": "The crystal's structure or ground state is in some doubt; see the notes after the results.", "values": {"mean_charges_e": {"Ba": 1.5, "Ti": 1.9, "S": -1.09}, "charges_of_unlike_sites_e": {"S1": -1.13, "S2": -1.02, "S3": -1.1}, "mean_basin_volumes_Å3": {"Ba": 28.2, "Ti": 9.0, "S": 29.6}}, "structure": {"cell": {"a": 14.73, "b": 7.216, "c": 6.308, "beta": 107.39}, "sites": [["Ba", "4i", 0.2593, 0, 0.8192], ["Ti", "2a", 0, 0, 0], ["Ti", "4h", 0, 0.2615, 0.5], ["S", "4i", 0.0949, 0, 0.3891], ["S", "4i", 0.3947, 0, 0.533], ["S", "8j", 0.0928, 0.2353, 0.888]], "relaxed_in": "r²SCAN+rVV10", "starting_structure": "a calculated one from the Alexandria database"}, "ground_state": {"method": "r²SCAN+rVV10", "program": "our DFT code", "energy_above_hull_meV_per_atom": 104, "magnetic_order": "none"}, "notes_on_the_results": {"notes": ["The remaining notes are on the crystal's structure and ground state.", "At its size, the gap in r²SCAN+rVV10 is typically 20 to 40% too narrow, by our tests, and can be under half the real one."]}, "run_times": {"this_property": ["Our DFT code, r²SCAN+rVV10 single point with Bader charges (13 atoms, 120 k-points): 17 s on 16 vCPUs (AMD EPYC)."]}}